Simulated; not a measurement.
{"formula": "LiYb2OsO6", "space_group": "P2_1/c", "property": "electric field gradients and quadrupole couplings", "method": {"name": "r²SCAN", "program": "dft", "known_error": "These runs use the DFT code's usual PAW data, as the ground state did."}, "notes": ["The gradients are for atoms at rest. Vzz is the tensor's principal value of largest size. A coupling is the size of eQVzz/h, for the isotope's tabulated quadrupole moment Q (Stone, IAEA, INDC(NDS)-0833, 2021). A site's number counts its element's sites in the structure's order.", "Spin–orbit coupling is left out, which can move the gradients at and beside Yb and Os. In our tests it moved some heavy elements' by next to nothing, and Bi's in Bi₂Se₃ by over half.", "We haven't compared a gradient at Os with measurement, so the known error doesn't cover it.", "The gradients are those of the magnetic state, whose order, uneven filling of the orbitals or slight distortion can give a site a gradient or an asymmetry that the structure's symmetry forbids. Where it makes a site's atoms differ, the largest is given. An NQR line leaves out the hyperfine field of that order, which would split it.", "The gradient at Os depends on how its open d shell is filled, which spin–orbit coupling, left out here, can change. In our tests on four salts of Fe with nearly degenerate d orbitals, the splittings were mostly 1.6 to 3 times too large.", "The remaining notes are on the crystal's structure and ground state.", "r²SCAN binds trivalent Yb too weakly, by about 0.6 eV for each Yb atom beyond its usual error, and divalent YbCl₂ by 0.4, in our tests against measurement. It also puts Yb's filled 4f levels too high, which narrows the gap of a compound of divalent Yb or closes it.", "Beside the open 4f shell of trivalent Ce, Eu or Yb, the gap in r²SCAN usually opens at the 4f levels, and was 4 to 8 times too narrow in our tests on five oxides.", "The magnetic orders were compared without spin–orbit coupling, which is strong on Os, and can change which is lowest.", "r²SCAN can choose the wrong magnetic order, or give one to a crystal that really has none."], "caution": "Some of these results are doubtful; see the notes after them.", "structure": {"cell": {"a": 5.238, "b": 5.626, "c": 9.104, "beta": 124.18}, "sites": [["Li", "2a", 0, 0, 0], ["Yb", "4e", 0.2252, 0.079, 0.7503], ["Os", "2d", 0.5, 0, 0.5], ["O", "4e", 0.1389, 0.183, 0.4425], ["O", "4e", 0.2594, 0.7058, 0.4336], ["O", "4e", 0.3809, 0.0455, 0.2574]], "relaxed_in": "r²SCAN", "starting_structure": "a guess, made by putting other elements into another crystal's structure, and relaxing or resizing it with learned potentials"}, "values": {"sites": {"Li": {"Vzz_1e21_V_per_m2": 0.059, "asymmetry": 0.85, "isotope": "7Li", "quadrupole_coupling_size_MHz": 0.057, "highest_NQR_line_MHz": 0.032}, "Yb": {"Vzz_1e21_V_per_m2": null}, "Os": {"Vzz_1e21_V_per_m2": 4.63, "asymmetry": 0.71, "Vzz_axis": "at 60° to its shortest bond (to O)", "isotope": "189Os", "quadrupole_coupling_size_MHz": 96.2, "highest_NQR_line_MHz": 52.0}, "O1": {"Vzz_1e21_V_per_m2": 4.48, "asymmetry": 0.8, "isotope": "17O", "quadrupole_coupling_size_MHz": 2.77, "highest_NQR_line_MHz": 0.758}, "O2": {"Vzz_1e21_V_per_m2": 5.41, "asymmetry": 0.61, "isotope": "17O", "quadrupole_coupling_size_MHz": 3.35, "highest_NQR_line_MHz": 0.945}, "O3": {"Vzz_1e21_V_per_m2": 5.2, "asymmetry": 0.45, "isotope": "17O", "quadrupole_coupling_size_MHz": 3.22, "highest_NQR_line_MHz": 0.931}}}, "ground_state": {"method": "r²SCAN", "program": "dft", "energy_above_hull_meV_per_atom": 0, "magnetic_order": "antiferromagnetic", "kind_of_order_is_decided_in_this_method": false}, "notes_on_the_results": {"notes": ["In 10²¹ V/m², Vzz comes out as +13.6 (asymmetry 0.61) at Yb. That isn't given as a value, since the f shell may be partly filled, and this calculation can't be relied on for which of its orbitals are filled.", "By Löwdin's projections in the DFT code, Os's d orbitals hold 5.72 electrons, and dxy + dx²−y² − (dxz + dyz)/2 − dz² is +0.04, with z along the axis of Vzz. These counts move charge from anions to cations, so they compare only between sites with like neighbours, and to about 0.03 electron. A positive imbalance makes Vzz more positive, but uneven p orbitals, which aren't counted, often outweigh it.", "Where the asymmetry is near 1, Vzz's sign and axis say little.", "The remaining notes are on the crystal's structure and ground state.", "The magnetic order is undecided, since the lowest states are too close to rank with confidence."]}, "run_times": {"this_property": ["r²SCAN single point with electric field gradients (20 atoms, 180 k-points, spin-polarised): 10 min on 4 vCPUs (Intel Xeon).", "r²SCAN single point (20 atoms, 180 k-points, spin-polarised): 22 min on 16 vCPUs (Intel Xeon).", "Together these used 6.5 vCPU-hours."]}}